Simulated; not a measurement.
{"material": "amorphous Hf₀.₈Dy₀.₂O₁.₉ on 4H-SiC", "family": "amorphous insulators on GaN and silicon carbide", "design": {"channel": "4H-SiC", "host": "Hf", "guest": "Dy", "share": 0.2, "nitrogen": 0}, "what": "one cell of amorphous Hf₀.₈Dy₀.₂O₁.₉", "formula": "Dy6Hf24O57", "method": "Quenched from the melt with the learned potential PET-MAD, which also gave the vibrations, and relaxed with its cell in r²SCAN (our DFT code). The gap with vibrations is from one snapshot, so its difference from the gap at rest is noisy. A gap is at Γ. It passes over one filled level for every 20 anions, and up to as many empty ones that are spread over fewer than ten atoms. The optical permittivity is from r²SCAN in VASP.", "check_against_measurements": {"summary": "Barriers for holes were compared with 18 photoemission values from three groups, mostly of simple oxides on GaN. A change of insulator within one group's values was 0.63 eV off, against 1.03 eV for predicting no change, but among the metal oxides alone it was hardly better than predicting no change. Barriers for electrons failed the same check (1.6 eV off, no better than no change), and oxynitrides, the interface's own dipole and the other properties are unchecked.", "properties": {"barrier for holes": {"bar": "missed, with an error in a change of 0.63 eV, where 0.5 was allowed and predicting no change gives 1.03", "least_change_taken_as_resolved": "0.65 eV"}}, "failed": {"barrier for electrons": "an error in a change of 1.63 eV, against a bar of 0.50 and 1.60 for predicting no change"}}, "known_limit": "Against 12 measured cases on GaN and SiC, ten of this method's conduction edges were within about 0.8 eV, as often high as low. MgO's was about 3 eV too low, and that of an oxide of Al and Ti 1.5 eV too high. So a change in the barrier for electrons between insulators was no better than predicting none. Where our DFT code holds a lanthanide's 4f shell in the core, it uses pslibrary's PAW files with an added f projector. That projector was set by agreement with VASP, so a repeat in VASP isn't wholly independent.", "caveats": ["The learned potential treated Dy as Y. DFT has Dy with its 4f shell in the core, so the edges leave out any 4f levels.", "By our own rule, a cell is partly crystallised if its cations' strongest Bragg peak is over half a perfect crystal's. Glassy ones have 0.15 to 0.4 of it, and some lie between.", "The hybrid's gaps of these glasses can miss those of real films by about 2 eV either way. Silica's is 9.9 eV against a measured 8.9 (Afanas'ev and Stesmans, 2000), and MgO's barriers on GaN are 2.3 eV for holes and 0.1 for electrons, against a measured 1.2 and 2.8 (Supardan and colleagues, 2019)."], "quench_ps": 13.8, "partly_crystallised": false, "density_g_cm3": 8.703, "optical_permittivity_zz": 3.941, "gap_ev": {"r2scan": 4.698, "hse06": 5.761, "dielectric_dependent_pbe0": 6.555, "dielectric_dependent_pbe0_with_vibrations": 6.491}, "cations": {"Dy": {"anions_around": 7.167, "median_bond_angstrom": 2.345}, "Hf": {"anions_around": 6.167, "median_bond_angstrom": 2.097}}, "largest_force_left_ev_angstrom": 0.032, "structure_from_learned_potential": {"lattice_angstrom": [[10.542, 0.0, 0.0], [0.0, 10.542, 0.0], [0.0, 0.0, 10.542]], "sites_fractional": [["Dy", 0.324, 0.6417, 0.6443], ["O", 0.2269, 0.8323, 0.7783], ["O", 0.8834, 0.0125, 0.0701], ["Hf", 0.2987, 0.3952, 0.8881], ["O", 0.2701, 0.1956, 0.9624], ["O", 0.4316, 0.7405, 0.9778], ["O", 0.5395, 0.7717, 0.7021], ["O", 0.8548, 0.7672, 0.0841], ["Hf", 0.5376, 0.5879, 0.0612], ["O", 0.2279, 0.1413, 0.4519], ["O", 0.6157, 0.2546, 0.8101], ["Hf", 0.5388, 0.8498, 0.8715], ["Hf", 0.7097, 0.9093, 0.1181], ["O", 0.296, 0.58, 0.8509], ["Hf", 0.241, 0.0078, 0.862], ["O", 0.4314, 0.0071, 0.8499], ["O", 0.8933, 0.9152, 0.7129], ["Hf", 0.7699, 0.3353, 0.8957], ["Hf", 0.925, 0.0874, 0.2629], ["O", 0.3779, 0.2846, 0.7503], ["Hf", 0.9884, 0.4794, 0.7344], ["Dy", 0.3756, 0.5313, 0.3505], ["O", 0.715, 0.7613, 0.5413], ["O", 0.4926, 0.9941, 0.3711], ["O", 0.0386, 0.2176, 0.1885], ["Hf", 0.686, 0.6222, 0.6837], ["O", 0.6199, 0.7474, 0.1699], ["O", 0.5038, 0.6992, 0.4204], ["O", 0.7067, 0.9372, 0.911], ["Dy", 0.2133, 0.2875, 0.6057], ["O", 0.3024, 0.3394, 0.2833], ["O", 0.5695, 0.5023, 0.2405], ["Dy", 0.504, 0.174, 0.9729], ["O", 0.8001, 0.2389, 0.3227], ["O", 0.4674, 0.4113, 0.9955], ["Hf", 0.8617, 0.8982, 0.5223], ["O", 0.7764, 0.4497, 0.7404], ["Hf", 0.8706, 0.0274, 0.8686], ["O", 0.1387, 0.3748, 0.7782], ["O", 0.6835, 0.9923, 0.5491], ["O", 0.9055, 0.7549, 0.3915], ["Hf", 0.8448, 0.6247, 0.9572], ["Hf", 0.2163, 0.9694, 0.5338], ["O", 0.7355, 0.5269, 0.5175], ["O", 0.5269, 0.5208, 0.6885], ["Hf", 0.6567, 0.1303, 0.4215], ["O", 0.322, 0.1048, 0.1851], ["O", 0.7221, 0.4874, 0.0419], ["Hf", 0.6932, 0.359, 0.1993], ["O", 0.1103, 0.7015, 0.1748], ["O", 0.1924, 0.0825, 0.6963], ["O", 0.3541, 0.433, 0.5434], ["O", 0.538, 0.9812, 0.078], ["O", 0.2192, 0.636, 0.4407], ["O", 0.8765, 0.6641, 0.7657], ["O", 0.9338, 0.4582, 0.923], ["O", 0.0651, 0.8526, 0.5532], ["Hf", 0.8383, 0.3793, 0.4663], ["Dy", 0.385, 0.8927, 0.1984], ["O", 0.048, 0.7042, 0.9377], ["O", 0.23, 0.8734, 0.041], ["Hf", 0.0306, 0.859, 0.0774], ["Hf", 0.0452, 0.786, 0.7534], ["O", 0.6989, 0.2359, 0.0498], ["O", 0.7052, 0.2724, 0.5473], ["Hf", 0.24, 0.6656, 0.0179], ["Hf", 0.5374, 0.8585, 0.5158], ["O", 0.4856, 0.1956, 0.5167], ["O", 0.8211, 0.4723, 0.2955], ["Hf", 0.2052, 0.2678, 0.1351], ["O", 0.2008, 0.4412, 0.0489], ["O", 0.8883, 0.2047, 0.8347], ["O", 0.0315, 0.9301, 0.2511], ["O", 0.9986, 0.38, 0.5663], ["O", 0.9238, 0.0614, 0.4511], ["Hf", 0.0994, 0.7547, 0.3578], ["O", 0.242, 0.885, 0.3579], ["O", 0.6599, 0.6709, 0.9], ["O", 0.7431, 0.9953, 0.2835], ["Hf", 0.5332, 0.3323, 0.6501], ["Hf", 0.3863, 0.1776, 0.3479], ["Dy", 0.7166, 0.6505, 0.3482], ["O", 0.1046, 0.6203, 0.6793], ["O", 0.5602, 0.2376, 0.2774], ["O", 0.362, 0.6297, 0.162], ["O", 0.3615, 0.8671, 0.5816], ["O", 0.0462, 0.9565, 0.8989]]}, "structure_after_r2scan": {"lattice_angstrom": [[10.638, -0.125, 0.059], [-0.125, 10.335, -0.113], [0.059, -0.113, 10.712]], "sites_fractional": [["Dy", 0.3169, 0.6403, 0.6472], ["O", 0.2219, 0.8312, 0.7696], ["O", 0.8889, 0.0188, 0.0706], ["Hf", 0.3021, 0.389, 0.8832], ["O", 0.2713, 0.196, 0.9613], ["O", 0.4334, 0.7292, 0.978], ["O", 0.5395, 0.7777, 0.7061], ["O", 0.8572, 0.7706, 0.0742], ["Hf", 0.5379, 0.588, 0.0694], ["O", 0.2388, 0.1393, 0.4558], ["O", 0.6019, 0.2303, 0.8235], ["Hf", 0.5394, 0.8476, 0.8789], ["Hf", 0.7148, 0.9082, 0.1175], ["O", 0.2922, 0.577, 0.8494], ["Hf", 0.2418, 0.0064, 0.8586], ["O", 0.4297, 0.0023, 0.862], ["O", 0.8912, 0.9114, 0.7169], ["Hf", 0.754, 0.3266, 0.9], ["Hf", 0.9289, 0.0892, 0.2616], ["O", 0.3813, 0.3053, 0.7344], ["Hf", 0.9927, 0.4683, 0.7342], ["Dy", 0.3673, 0.54, 0.3545], ["O", 0.7109, 0.7631, 0.545], ["O", 0.4922, 0.996, 0.3758], ["O", 0.052, 0.222, 0.1997], ["Hf", 0.6804, 0.6242, 0.6863], ["O", 0.6304, 0.7422, 0.1721], ["O", 0.5069, 0.7033, 0.4161], ["O", 0.708, 0.9396, 0.9153], ["Dy", 0.2144, 0.2924, 0.6018], ["O", 0.3102, 0.3403, 0.2854], ["O", 0.5667, 0.5007, 0.2434], ["Dy", 0.4967, 0.1605, 0.0008], ["O", 0.8049, 0.2422, 0.3168], ["O", 0.4647, 0.4121, 0.9967], ["Hf", 0.8609, 0.9024, 0.5263], ["O", 0.7244, 0.4383, 0.7521], ["Hf", 0.8723, 0.0264, 0.8725], ["O", 0.1369, 0.3685, 0.783], ["O", 0.6846, 0.9976, 0.544], ["O", 0.8975, 0.7665, 0.3876], ["Hf", 0.8403, 0.6221, 0.9518], ["Hf", 0.2194, 0.9648, 0.5363], ["O", 0.7687, 0.533, 0.5308], ["O", 0.5239, 0.5209, 0.6558], ["Hf", 0.6618, 0.1335, 0.4166], ["O", 0.3407, 0.111, 0.1771], ["O", 0.7194, 0.4879, 0.0442], ["Hf", 0.6945, 0.3625, 0.2018], ["O", 0.1047, 0.7005, 0.169], ["O", 0.2035, 0.083, 0.6966], ["O", 0.3139, 0.4585, 0.5375], ["O", 0.5397, 0.9663, 0.0808], ["O", 0.2049, 0.6449, 0.4254], ["O", 0.874, 0.6505, 0.7631], ["O", 0.9189, 0.4497, 0.9117], ["O", 0.0609, 0.8548, 0.5531], ["Hf", 0.8516, 0.3823, 0.4606], ["Dy", 0.3832, 0.8828, 0.2013], ["O", 0.0467, 0.6992, 0.932], ["O", 0.2326, 0.8709, 0.0376], ["Hf", 0.0352, 0.8592, 0.0715], ["Hf", 0.0414, 0.7816, 0.7517], ["O", 0.6952, 0.231, 0.0557], ["O", 0.7217, 0.2738, 0.5444], ["Hf", 0.2389, 0.6554, 0.0212], ["Hf", 0.5374, 0.8604, 0.5197], ["O", 0.4964, 0.2156, 0.5128], ["O", 0.8211, 0.4801, 0.2964], ["Hf", 0.2153, 0.2723, 0.1383], ["O", 0.2071, 0.4463, 0.0516], ["O", 0.8758, 0.2032, 0.8278], ["O", 0.0353, 0.9337, 0.2435], ["O", 0.002, 0.3707, 0.5683], ["O", 0.9235, 0.064, 0.4472], ["Hf", 0.0911, 0.7615, 0.3491], ["O", 0.2392, 0.8919, 0.3555], ["O", 0.6597, 0.6714, 0.8976], ["O", 0.7441, 0.9978, 0.2797], ["Hf", 0.5603, 0.3272, 0.6649], ["Hf", 0.3927, 0.1774, 0.3503], ["Dy", 0.7145, 0.6519, 0.3562], ["O", 0.1024, 0.6139, 0.6787], ["O", 0.566, 0.2353, 0.2762], ["O", 0.3615, 0.6444, 0.1697], ["O", 0.3604, 0.8588, 0.5779], ["O", 0.0488, 0.9586, 0.8977]]}, "run_times": ["r²SCAN and HSE06 on the channel's crystal in our DFT code (8 atoms): 8 s on 16 vCPUs (Intel Xeon).", "melt, quench and vibrations of the glass with PET-MAD, 6 runs (87 atoms): 1,244 to 1,996 s each on 4 vCPUs (AMD EPYC).", "r²SCAN relaxation of the glass in our DFT code, 6 runs (87 atoms): 182 to 443 s each on 16 vCPUs (Intel Xeon).", "levels of the glass in our DFT code, once with HSE06 and twice with dielectric-dependent PBE0, 6 runs (87 atoms): 542 to 656 s each on 16 vCPUs (Intel Xeon).", "melt and quench of the insulator on the channel with PET-MAD, 10 runs (267 atoms): 1,197 to 1,462 s each on 16 vCPUs (AMD EPYC).", "r²SCAN relaxation of the stack in our DFT code, 10 runs (363 atoms): 322 to 644 s each on 16 vCPUs (Intel Xeon)."]}